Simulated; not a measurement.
{"formula": "Co4ZnGa5", "space_group": "P4/mmm", "property": "orbital make-up of the electronic states", "method": {"name": "r²SCAN, with Löwdin's projections of the states", "program": "our DFT code", "known_error": "In our tests on 61 crystals, our DFT code and VASP agreed within 0.05 eV on a centre and 1 point on a share nine times in ten, but another choice of orbitals often changes a share by 10 to 60% of itself, and typically moves a centre by 0.1 eV, or by 0.3 for an early metal's d and 0.7 for a metal's p."}, "notes": ["Our DFT code projects the states on free atoms' orbitals, made orthogonal by Löwdin's method, and our own script averages over energy, so counts and shares are approximate.", "A shell's centre is the mean energy of the middle 80% of its filled states, over all its element's atoms, and its marks are the means around their 10% and 90% points. Its count includes its share of the bonds, so a formally empty shell has one too.", "In our tests against measurement (in arXiv:1505.05245 and arXiv:2007.11150), r²SCAN put the d states of Zn and Cd 1.6 to 3.2 eV too high.", "Energies are from the Fermi level, and states are counted down to −12 eV, or −17 for Zn 3d, Ga 4s and Ga 4p. A shell may have gaps between its marks, so its centre is a mean and needn't be a level. Weight in a distant band can pull a mark far out, and the centre too.", "Densities of states are of both spins, and are converged to about 5%, except beside narrow peaks and in dips. Those at the Fermi level are averaged over about 0.1 eV, so beside a steep edge they take in its tail.", "The rest of the states lies in shells that aren't named, such as most elements' outer s, or in no orbital, as between the atoms. Most metals' empty p shells aren't projected on, so their neighbours' counts and shares take in part of that weight.", "The remaining notes are on the crystal's structure and ground state.", "r²SCAN puts the magnetic metals Cr, Fe and Co too low in energy beside many of their compounds, so one that has been made can seem unstable, most of all where that element is among its competing phases.", "r²SCAN can give a metal moments that are too large, or that the real one lacks, and can choose the wrong order."], "caution": "The crystal's structure or ground state is in some doubt; see the notes after the results.", "structure": {"cell": {"a": 2.933, "c": 14.385}, "sites": [["Co", "2g", 0, 0, 0.2079], ["Co", "2g", 0, 0, 0.4039], ["Zn", "1a", 0, 0, 0], ["Ga", "1d", 0.5, 0.5, 0.5], ["Ga", "2h", 0.5, 0.5, 0.1182], ["Ga", "2h", 0.5, 0.5, 0.3084]], "relaxed_in": "r²SCAN", "starting_structure": "a calculated one from the Alexandria database"}, "values": {"filled_shells": {"Co 3d": {"electrons_per_atom": 8.0, "centre_eV": -1.9, "lower_mark_eV": -3.9, "upper_mark_eV": -0.7}, "Zn 3d": {"electrons_per_atom": 9.9, "centre_eV": -8.34, "lower_mark_eV": -8.9, "upper_mark_eV": -7.8}, "Ga 4s": {"electrons_per_atom": 1.1, "centre_eV": -7.69, "lower_mark_eV": -11.0, "upper_mark_eV": -3.6}, "Ga 4p": {"electrons_per_atom": 2.4, "centre_eV": -4.71, "lower_mark_eV": -9.4, "upper_mark_eV": -1.4}}, "states_at_the_fermi_level_per_eV_per_atom": 0.27, "mean_states_per_eV_per_atom_in_ranges_from_the_fermi_level": {"−1.5 to 0 eV": 1.01, "−0.3 to 0 eV": 0.33, "0 to 0.3 eV": 0.23, "0 to 1.5 eV": 0.44}, "shares_at_the_fermi_level_percent": {"Co 3d": 62, "Ga 4p": 23, "Ga 4s": 5, "the rest": 10}, "states_at_the_fermi_level_per_eV_per_atom_of_its_element": {"Co 3d": 0.41, "Zn 3d": 0.008, "Ga 4s": 0.027, "Ga 4p": 0.12}}, "ground_state": {"method": "r²SCAN", "program": "our DFT code", "energy_above_hull_meV_per_atom": 89, "magnetic_order": "antiferromagnetic"}, "notes_on_the_results": {"notes": ["Within 1.5 eV of the Fermi level the density of states, per eV and atom and averaged over about 0.1 eV, is highest (1.81) at the lower end of that range. Within 1.5 eV of the Fermi level it is lowest (0.23) at +0.20 eV.", "The remaining notes are on the crystal's structure and ground state.", "The crystal's relaxation moved far from the starting structure."]}, "run_times": {"this_property": ["Our DFT code, r²SCAN single point with density of states (10 atoms, 432 k-points, 2,420-point k-mesh for the density of states, spin-polarised): 83 s on 16 vCPUs (AMD EPYC)."]}}